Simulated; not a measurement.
{"formula": "NaCuTeSe3", "space_group": "P2_1/m", "property": "Bader charges", "method": {"name": "r²SCAN+rVV10, with Bader's analysis of the density", "program": "our DFT code", "known_error": "In our tests on over 100 crystals, our DFT code's and VASP's mean charges of an element differed by 0.01 e in the median, and by about 0.3 e at most, in perchlorates, where our DFT code's match a calculation with all the electrons."}, "notes": ["Sites are numbered by element in the order of the structure's list, and are given only where an element's atoms differ by 0.05 e or more.", "A Bader charge is not an oxidation state: in a salt it's usually smaller, and in an alloy it also counts how the atoms share the space.", "Our own script averages the atoms' charges, and gives any maximum of the density on a bond between two like atoms of a non-metal or metalloid to those atoms.", "Electrons between the atoms, as in an electride, count as an atom's unless the density has a maximum there.", "The values leave out spin–orbit coupling.", "The remaining notes are on the crystal's structure and ground state.", "r²SCAN+rVV10 puts Cu's and Ag's filled d levels too high, so such a compound's gap is typically 0.6 to 1.1 eV too narrow, and can close."], "structure": {"cell": {"a": 8.609, "b": 3.991, "c": 8.542, "beta": 102.97}, "sites": [["Na", "2e", 0.2449, 0.25, 0.1836], ["Cu", "2e", 0.5742, 0.25, 0.0706], ["Te", "2e", 0.1588, 0.25, 0.6697], ["Se", "2e", 0.4826, 0.25, 0.7777], ["Se", "2e", 0.8146, 0.25, 0.5559], ["Se", "2e", 0.8763, 0.25, 0.1103]], "relaxed_in": "r²SCAN+rVV10", "starting_structure": "a calculated one from the Alexandria database"}, "values": {"mean_charges_e": {"Na": 0.86, "Cu": 0.32, "Te": 0.92, "Se": -0.7}, "charges_of_unlike_sites_e": {"Se1": -0.72, "Se2": -0.65, "Se3": -0.74}, "mean_basin_volumes_Å3": {"Na": 9.9, "Cu": 13.8, "Te": 21.9, "Se": 32.4}}, "ground_state": {"method": "r²SCAN+rVV10", "program": "our DFT code", "energy_above_hull_meV_per_atom": 74, "magnetic_order": "none"}, "run_times": {"this_property": ["Our DFT code, r²SCAN+rVV10 single point with Bader charges (12 atoms, 336 k-points): 35 s on 16 vCPUs (Intel Xeon)."]}}